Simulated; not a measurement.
{"fragment": "CCCHCC", "formula": "C5H", "face": "RhAl(110)", "about": "Part of a network of reactions for the thermal atomic layer deposition of RhAl on itself. The slab was cut from the crystal at rev-vdW-DF2's lattice (a = 2.990 Å), and is 6.4 Å thick, with its lowest 50% of atoms held and Al and Rh outermost. In rev-vdW-DF2 it had the lowest surface energy of 8 endings of 5 low-index faces that aren't polar, each in its smallest cell, at chemical potentials midway between those of the film's equilibria with its two neighbouring solids. In rev-vdW-DF2's tests of this slab with Cl, CO and an adatom, a finer k-mesh than the energies' moved an energy of adsorption by up to 0.04 eV (2.3%), a wider cell (where the site was the same) by 0.009 eV (0.5%), and more held layers by 0.06 eV (3.7%), where the percentages are of those energies' mean size.", "method": "Plane-wave PAW DFT. rev-vdW-DF2 made the structures and vibrations, from starts that learned potentials proposed, and r²SCAN+rVV10, optB88-vdW and RPBE are single points on those structures. optB88-vdW is close kin to rev-vdW-DF2, so their agreement shows little, and RPBE has no dispersion, so it binds large fragments too weakly. A star marks what is adsorbed. Each fragment is alone in its cell on a clean face, where a film that grows is crowded and rough. Energies are electronic, with no zero-point energy unless they say so. The slab is Al32Rh32, with its lowest 32 atoms held, in a cell of 1.01 nm² by 22.5 Å, with a dipole correction. Its k-mesh is 2×2 shifted for structures and 3×3 for energies, which are extrapolated from a Gaussian smearing of 0.2 eV. Each energy had a search for lower electronic states. rev-vdW-DF2's also tested for a magnet, and the other methods have spin only where it found one. Free molecules and solids were relaxed in rev-vdW-DF2 too, in cells and meshes of their own, and each method has one cutoff for them and the slab. Atoms count as bonded within 1.22 times the sum of their covalent radii plus 0.1 Å, and hollows of different stacking aren't told apart. Wavenumbers are with the slab held still, so by the reduced mass the stretch of a bond to one of its atoms is too low, by up to about half where that atom is much the lighter.", "search": "The learned potential PET-MAD relaxed 112 starts, which were made by docking it at random sites. It then tried 96 changes to the lowest. Another learned potential relaxed 144 more starts. DFT relaxed 5 of the proposed structures.", "known_errors": ["Against 9 binding energies of H, O and small molecules on Ru, Rh and Ir, derived from measurements, the mean absolute error was 0.33 eV (29% of the mean size) in rev-vdW-DF2, 0.49 (43%) in r²SCAN+rVV10, 0.33 (29%) in optB88-vdW and 0.29 (25%) in RPBE. In rev-vdW-DF2, all of them were too strong. RPBE's error is mostly that of NH₃ and two alkanes, which it binds too weakly or not at all. In rev-vdW-DF2, 7 differences between them of over 0.2 eV (0.61 on average) were 25% off, and 100% had the right sign. So rev-vdW-DF2 missed our pass mark (0.2 eV and 25%, with differences under 50% off and 85% right in sign). Trends between faces are barely tested. No measured case had a halogen, a precursor or a large ligand, or was on Mo or a compound.", "A random 75 early fragments were searched again, about three times as hard and from another seed. In rev-vdW-DF2 that found a state over 0.1 eV lower (3% of a mean formation energy) in 6 of them, by at most 0.8 eV. The larger ones among them had had about 50 to 65 starts on PET-MAD, where later ones have 112."], "first_starts_that_became_something_else_on_PET-MAD": {"cyclo[C(C)CCCH]*": 1}, "formation_energy_eV": {"reaction": "5 CH4(g) → CCCHCC* + 9.5 H2(g)", "rev-vdW-DF2": 8.26, "r²SCAN+rVV10": 9.04, "optB88-vdW": 8.27, "RPBE": 9.72, "range": "1.46 eV, 17% of their mean size (0.78 eV without RPBE)", "signs": "agree"}, "in_rev-vdW-DF2": {"bonded": "C to 1 Al and 2 Rh (×3); C to 1 Al", "bonds_to_the_slab_Å": {"C1–Al(s)": [1.92], "C1–Rh(s)": [2.24, 2.25], "C2–Rh(s)": [2.32, 2.33], "C2–Al(s)": [2.52], "C5–Al(s)": [2.4], "C6–Al(s)": [2.1], "C6–Rh(s)": [2.13, 2.13]}, "own_bonds_Å": {"C1–C2": 1.32, "C2–C3": 1.42, "C3–H4": 1.09, "C3–C5": 1.36, "C5–C6": 1.29}, "bader_charge_e": -1.75, "bader_charges_e": {"C1": -0.77, "C2": -0.34, "C3": 0.11, "H4": 0.08, "C5": -0.35, "C6": -0.49}, "work_function_eV": {"clean": 5.05, "with_it": 4.81}, "d_band_centre_of_the_bonded_atoms_when_clean_eV": -1.61, "largest_move_of_a_slab_atom_Å": 0.28, "wavenumbers_cm-1": "130 234 247 254 278 293 319 428 457 459 629 706 972 1088 1293 1623 1807 3062", "poses_and_their_eV_above_it_on_the_structures_mesh": [["C to 1 Al and 2 Rh (×3); C to 1 Al", 0.0], ["C to 1 Al and 2 Rh (×2); C to 1 Rh; C to 1 Al", 0.21], ["C to 2 Al and 1 Rh; C to 1 Rh; C to 1 Al and 2 Rh", 0.25], ["C to 1 Al and 2 Rh (×2); C to 1 Al (×2)", 0.3], ["C to 2 Al and 1 Rh; C to 1 Al; C to 1 Rh; C to 1 Al and 2 Rh", 0.45]], "structure_Å": "C1 0.00 0.00 1.35; C2 1.04 -0.74 1.68; C3 1.88 -1.33 2.67; H4 1.67 -1.18 3.74; C5 2.91 -2.06 2.19; C6 3.69 -2.61 1.32; Al(s) -1.21 0.86 0.14; Rh(s) 1.56 0.62 -0.13; Rh(s) -0.06 -1.68 -0.13; Al(s) 2.46 -1.74 -0.15; Rh(s) 3.44 -4.17 -0.11; Rh(s) 5.08 -1.85 -0.10"}, "run_times": ["a search for a fragment's poses with the learned potential PET-MAD (70 atoms): 384 s on 16 vCPUs (AMD EPYC).", "relaxations with a learned potential, and not DFT (70 atoms): 19 s on one shared H100.", "rev-vdW-DF2 relaxation of a slab, 6 runs (64 to 70 atoms): 21 to 93 s each on 16 vCPUs (AMD EPYC).", "rev-vdW-DF2 single point on a slab, with a search for lower electronic states, 3 runs (64 to 70 atoms): 12 to 161 s each on 16 vCPUs (AMD EPYC).", "r²SCAN+rVV10 single point on a slab, with a search for lower electronic states, 2 runs (64 to 70 atoms): 55 to 77 s each on 16 vCPUs (AMD EPYC).", "optB88-vdW single point on a slab, with a search for lower electronic states, 2 runs (64 to 70 atoms): 19 to 30 s each on 16 vCPUs (AMD EPYC).", "RPBE single point on a slab, with a search for lower electronic states, 2 runs (64 to 70 atoms): 16 to 21 s each on 16 vCPUs (AMD EPYC).", "rev-vdW-DF2 force constants of an adsorbate by finite differences in the DFT code (70 atoms): 391 s on 16 vCPUs (AMD EPYC)."]}